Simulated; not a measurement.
{"formula": "InSn4Te5", "space_group": "R-3m", "property": "orbital make-up of the electronic states", "method": {"name": "r²SCAN+rVV10, with Löwdin's projections of the states", "program": "our DFT code", "known_error": "In our tests on 61 crystals, our DFT code and VASP agreed within 0.05 eV on a centre and 1 point on a share nine times in ten, but another choice of orbitals often changes a share by 10 to 60% of itself, and typically moves a centre by 0.1 eV, or by 0.3 for an early metal's d and 0.7 for a metal's p."}, "notes": ["Our DFT code projects the states on free atoms' orbitals, made orthogonal by Löwdin's method, and our own script averages over energy, so counts and shares are approximate.", "A shell's centre is the mean energy of the middle 80% of its filled states, over all its element's atoms, and its marks are the means around their 10% and 90% points. Its count includes its share of the bonds, so a formally empty shell has one too.", "Energies are from the Fermi level, and states are counted down to −17 eV. A shell may have gaps between its marks, so its centre is a mean and needn't be a level. Weight in a distant band can pull a mark far out, and the centre too.", "Densities of states are of both spins, and are converged to about 5%, except beside narrow peaks and in dips. Those at the Fermi level are averaged over about 0.1 eV, so beside a steep edge they take in its tail.", "The rest of the states lies in shells that aren't named, such as most elements' outer s, or in no orbital, as between the atoms.", "These states are calculated without spin–orbit coupling, which would split In 5p, Sn 5p and Te 5p."], "values": {"filled_shells": {"In 5s": {"electrons_per_atom": 1.5, "centre_eV": -4.4, "lower_mark_eV": -7.9, "upper_mark_eV": -0.4}, "In 5p": {"electrons_per_atom": 1.5, "centre_eV": null, "lower_mark_eV": null, "upper_mark_eV": -1.3}, "Sn 5s": {"electrons_per_atom": 1.9, "centre_eV": -6.37, "lower_mark_eV": -9.4, "upper_mark_eV": -1.1}, "Sn 5p": {"electrons_per_atom": 2.0, "centre_eV": null, "lower_mark_eV": null, "upper_mark_eV": -1.2}, "Te 5s": {"electrons_per_atom": 1.8, "centre_eV": -11.52, "lower_mark_eV": -12.4, "upper_mark_eV": -7.6}, "Te 5p": {"electrons_per_atom": 4.3, "centre_eV": -3.06, "lower_mark_eV": -6.5, "upper_mark_eV": -1.0}}, "states_at_the_fermi_level_per_eV_per_atom": 0.31, "mean_states_per_eV_per_atom_in_ranges_from_the_fermi_level": {"−1.5 to 0 eV": 0.4, "−0.3 to 0 eV": 0.25, "0 to 0.3 eV": 0.28, "0 to 1.5 eV": 0.34}, "shares_at_the_fermi_level_percent": {"Te 5p": 37, "Sn 5p": 26, "In 5s": 19, "Sn 5s": 10, "Te 5s": 3, "In 5p": 2, "the rest": 3}, "states_at_the_fermi_level_per_eV_per_atom_of_its_element": {"In 5s": 0.58, "In 5p": 0.057, "Sn 5s": 0.073, "Sn 5p": 0.2, "Te 5s": 0.02, "Te 5p": 0.23}}, "structure": {"cell": {"a": 4.444, "c": 54.664}, "sites": [["In", "3a", 0, 0, 0], ["Sn", "6c", 0, 0, 0.2003], ["Sn", "6c", 0, 0, 0.3991], ["Te", "3b", 0, 0, 0.5], ["Te", "6c", 0, 0, 0.0999], ["Te", "6c", 0, 0, 0.3002]], "relaxed_in": "r²SCAN+rVV10", "starting_structure": "a calculated one from the Alexandria database"}, "ground_state": {"method": "r²SCAN+rVV10", "program": "our DFT code", "energy_above_hull_meV_per_atom": 17, "magnetic_order": "none"}, "notes_on_the_results": {"notes": ["Part of In 5p lies far down, among the s bands, which pull its lower mark down to −11.9 eV, and can pull its centre too, which comes out at −4.81 eV, so neither is given as a value.", "Part of Sn 5p lies far down, among the s bands, which pull its lower mark down to −10.8 eV, and can pull its centre too, which comes out at −3.92 eV, so neither is given as a value.", "Within 1.5 eV of the Fermi level the density of states, per eV and atom and averaged over about 0.1 eV, is highest (0.85) at +1.25 eV. Within 1.5 eV of the Fermi level it is lowest (0.006) at +0.65 eV."]}, "run_times": {"this_property": ["Our DFT code, r²SCAN+rVV10 single point with density of states (10 atoms, 9×9×9 k-mesh, 17×17×17 k-mesh for the density of states): 64 s on 16 vCPUs (AMD EPYC)."]}}